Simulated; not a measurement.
{"formula": "K4I3Cl", "space_group": "Cmmm", "property": "relaxed structure and formation energy", "method": {"name": "r²SCAN+rVV10", "program": "our DFT code"}, "notes": ["A learned potential took the relaxation's first steps, and DFT finished it. No distortion of lower symmetry was looked for, except any that an order of spins or orbitals brings, so the crystal may be unstable against one.", "The values with spin–orbit coupling rest on a further run, with no atom moved. All the others leave it out. In our tests on six compounds, our DFT code and VASP differed by 0.01 eV per atom on average in the coupling's effect on the formation energy.", "The hull is built from a list of measured and predicted phases of these elements, in the same method. Most of those were relaxed by a learned potential and then loosely by DFT, which in a few left the potential's cell as it was.", "A label such as K1 counts that element's sites, in the structure's order.", "The formation energy is relative to bcc K, solid I₂ and Cl₂ molecules.", "Our list of phases has no other structure of this formula, so none was compared.", "The gap of a halide in r²SCAN+rVV10 is typically 25 to 35% too narrow, by our tests.", "With spin–orbit coupling a gap in r²SCAN+rVV10 is usually too narrow, so it needn't be nearer the real one than the gap without."], "values": {"formation_energy_eV_per_atom": -1.82, "energy_above_hull_meV_per_atom": 22, "cohesive_energy_eV_per_atom": 2.99, "band_gap_eV": 4.36, "gap_is_direct": true, "least_direct_gap_eV": 4.36, "density_g_per_cm3": 2.99, "volume_Å3_per_atom": 39.8, "magnetic_order": "none", "formation_energy_with_spin_orbit_eV_per_atom": -1.809, "band_gap_with_spin_orbit_eV": 4.1, "least_direct_gap_with_spin_orbit_eV": 4.1, "dimensions_of_bonding": 3, "is_polar": false, "nearest_neighbours_Å": {"K–Cl": 3.26, "K–I": 3.42}, "neighbours": {"K1": "2 Cl at 3.28 Å and 4 I (2 at 3.42 and 2 at 3.55 Å) [KCl₂I₄ octahedron, angles 86 to 94°]", "K2": "1 Cl at 3.26 Å and 5 I (4 at 3.42 and 1 at 3.57 Å) [KClI₅ octahedron]", "I1": "6 K (4 at 3.55 and 2 at 3.57 Å)", "I2": "6 K at 3.42 Å", "Cl": "6 K (2 at 3.26 and 4 at 3.28 Å)"}, "lowest_mixture_of_other_formulas": [{"formula": "KI", "space_group": "Fm-3m", "share_of_atoms": 0.75, "formation_energy_eV_per_atom": -1.693, "structure_is_from": "the Materials Project"}, {"formula": "KCl", "space_group": "Fm-3m", "share_of_atoms": 0.25, "formation_energy_eV_per_atom": -2.288, "structure_is_from": "the Materials Project"}], "energy_above_that_mixture_meV_per_atom": 22}, "structure": {"cell": {"a": 9.673, "b": 13.651, "c": 4.823}, "sites": [["K", "4g", 0.2306, 0, 0], ["K", "4j", 0, 0.2387, 0.5], ["I", "2c", 0.5, 0, 0.5], ["I", "4e", 0.25, 0.25, 0], ["Cl", "2d", 0, 0, 0.5]], "relaxed_in": "r²SCAN+rVV10", "before_relaxation": {"source": "a calculated one from the Alexandria database", "space_group": "Cmmm", "cell": {"a": 9.976, "b": 13.987, "c": 4.897}, "sites": [["K", "4g", 0.2306, 0, 0], ["K", "4j", 0, 0.24, 0.5], ["I", "2c", 0.5, 0, 0.5], ["I", "4e", 0.25, 0.25, 0], ["Cl", "2d", 0, 0, 0.5]]}}, "notes_on_the_results": {"notes": ["The relaxed crystal is itself among the listed phases, one from Alexandria.", "No moments survive from a start with parallel spins.", "The band gap is direct, at Γ."], "on_the_method": {"known_error": "On compounds with a large volume per atom in our tests, it missed measured formation enthalpies by 0.06 eV per atom and volumes by 1.7% on average. Its competing phases and elements may have used any of our builds. Put on one zero, their energies agreed within 0.13 meV per atom in nine of ten, but about one magnetic run in fifty ended in another state."}}, "run_times": {"relaxation_and_ground_state": ["The learned potential PET-MAD, first guess at the structure, which DFT may not use (8 atoms): 18 s on 4 vCPUs (AMD EPYC).", "Our DFT code, r²SCAN+rVV10 single point, 2 runs (8 atoms): 5 s (16 k-points) and 14 s (32 k-points, spin-polarised) on 4 vCPUs (AMD EPYC).", "Our DFT code, r²SCAN+rVV10 relaxation (8 atoms, 32 k-points, 5 steps): 8 s on 4 vCPUs (AMD EPYC).", "Our DFT code, r²SCAN+rVV10 relaxation (8 atoms, 120 k-points, 2 steps): 4 s on 16 vCPUs (AMD EPYC).", "Our DFT code, r²SCAN+rVV10 single point with band energies (8 atoms, 32 k-points, bands at 64 k-points): 4 s on 16 vCPUs (AMD EPYC).", "Our DFT code, r²SCAN+rVV10 single point with band energies (8 atoms, 32 k-points, bands at 4 k-points): 4 s on 4 vCPUs (AMD EPYC).", "Our DFT code, r²SCAN+rVV10+SOC single point with band energies, 2 runs (8 atoms, 16 k-points): 5 s (with a search for the band edges over many further k-points) and 8 s (bands at 11 k-points) on 16 vCPUs.", "Together these used 8.9 vCPU-minutes."]}}